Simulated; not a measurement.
{"formula": "LaRuIrP2", "space_group": "I-4m2", "property": "orbital make-up of the electronic states", "method": {"name": "r²SCAN, with Löwdin's projections of the states", "program": "our DFT code", "known_error": "In our tests on 61 crystals, our DFT code and VASP agreed within 0.05 eV on a centre and 1 point on a share nine times in ten, but another choice of orbitals often changes a share by 10 to 60% of itself, and typically moves a centre by 0.1 eV, or by 0.3 for an early metal's d and 0.7 for a metal's p."}, "notes": ["Our DFT code projects the states on free atoms' orbitals, made orthogonal by Löwdin's method, and our own script averages over energy, so counts and shares are approximate.", "A shell's centre is the mean energy of the middle 80% of its filled states, over all its element's atoms, and its marks are the means around their 10% and 90% points. Its count includes its share of the bonds, so a formally empty shell has one too.", "Energies are from the Fermi level, and states are counted down to −12 eV, or −17 for La 5d and P 3p. A shell may have gaps between its marks, so its centre is a mean and needn't be a level. Weight in a distant band can pull a mark far out, and the centre too.", "Densities of states are of both spins, and are converged to about 5%, except beside narrow peaks and in dips. Those at the Fermi level are averaged over about 0.1 eV, so beside a steep edge they take in its tail.", "The rest of the states lies in shells that aren't named, such as most elements' outer s, or in no orbital, as between the atoms. Most metals' empty p shells aren't projected on, so their neighbours' counts and shares take in part of that weight.", "The d shell of La is wide enough to take in part of the neighbours' states, so its weight in the filled states and at the Fermi level can be too high.", "The f shell of La is empty in the free atom, so its count is mixed in from other states, and its weight in the filled states and at the Fermi level depends much on the projection.", "These states are calculated without spin–orbit coupling, which would split Ir 5d."], "structure": {"cell": {"a": 3.97, "c": 11.445}, "sites": [["La", "2a", 0, 0, 0], ["Ru", "2c", 0, 0.5, 0.25], ["Ir", "2d", 0, 0.5, 0.75], ["P", "4e", 0, 0, 0.3573]], "relaxed_in": "r²SCAN", "starting_structure": "a calculated one from the Alexandria database"}, "values": {"filled_shells": {"La 5d": {"electrons_per_atom": 2.1, "centre_eV": -3.01, "lower_mark_eV": null, "upper_mark_eV": -0.3}, "La 4f": {"electrons_per_atom": 0.2, "centre_eV": -1.81, "lower_mark_eV": -5.4, "upper_mark_eV": -0.2}, "Ru 4d": {"electrons_per_atom": 7.2, "centre_eV": -3.22, "lower_mark_eV": -6.1, "upper_mark_eV": -1.2}, "Ir 5d": {"electrons_per_atom": 7.8, "centre_eV": -4.06, "lower_mark_eV": -6.5, "upper_mark_eV": -1.5}, "P 3p": {"electrons_per_atom": 3.4, "centre_eV": -5.06, "lower_mark_eV": -7.1, "upper_mark_eV": -1.7}}, "states_at_the_fermi_level_per_eV_per_atom": 0.34, "mean_states_per_eV_per_atom_in_ranges_from_the_fermi_level": {"−1.5 to 0 eV": 0.45, "−0.3 to 0 eV": 0.38, "0 to 0.3 eV": 0.37, "0 to 1.5 eV": 0.7}, "shares_at_the_fermi_level_percent": {"La 5d": 29, "P 3p": 19, "Ru 4d": 19, "Ir 5d": 12, "La 4f": 7, "the rest": 14}, "states_at_the_fermi_level_per_eV_per_atom_of_its_element": {"La 5d": 0.5, "La 4f": 0.12, "Ru 4d": 0.32, "Ir 5d": 0.2, "P 3p": 0.16}}, "ground_state": {"method": "r²SCAN", "program": "our DFT code", "energy_above_hull_meV_per_atom": 27, "magnetic_order": "none"}, "notes_on_the_results": {"notes": ["Part of La 5d lies far down, among the s bands, which pull its lower mark down to −8.9 eV, so that isn't given as a value.", "Within 1.5 eV of the Fermi level the density of states, per eV and atom and averaged over about 0.1 eV, is highest (1.33) at +1.30 eV. Within 1.5 eV of the Fermi level it is lowest (0.33) at −0.85 eV."]}, "run_times": {"this_property": ["Our DFT code, r²SCAN single point with density of states (5 atoms, 10×10×10 k-mesh, 18×18×18 k-mesh for the density of states): 12 s on 16 vCPUs (AMD EPYC)."]}}